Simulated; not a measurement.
{"formula": "LuNbO4", "space_group": "P2/c", "property": "Seebeck coefficient against doping and temperature", "of": {"carriers": "holes"}, "method": {"name": "Boltzmann equation at a constant relaxation time, on HSE06's bands with spin–orbit coupling", "program": "The DFT code and BoltzTraP2 26.3.1", "known_error": "In our only tests with gaps over 1 eV in r²SCAN, on three oxides and TiCoSb, whose gaps reach 2.2 eV, it fell short of all 14 measured coefficients, typically by a third. Our tests had bands that were fitted to HSE06's levels at fewer k-points."}, "notes": ["Each mass is that of one parabolic band with as many holes and the same conductivity or Seebeck coefficient.", "The values without an axis are for grains of all orientations side by side. In so low a symmetry the axes are the conductivity's principal ones, which are found anew at each doping and temperature.", "While one sign of carrier conducts, the coefficient depends on how the relaxation time changes with energy, and not on its length. The second set of values has scattering in proportion to the density of states, which in doped crystals missed measurements by more, nearly always falling short, and sometimes had the wrong sign.", "Doping only moves the Fermi level in the static crystal's bands, which is crude at 10²¹ per cm³. Phonon drag and polarons are left out, and whether the crystal can be so doped or so heated isn't calculated.", "The remaining notes are on the crystal's structure and ground state.", "In a wide-gap oxide of Ti, V, Nb, Ta, Mo or W, the gap in r²SCAN is typically 0 to 15% below the measured edge of absorption, by our tests."], "values": {"net_doping_per_cm3": [1e+18, 1e+19, 1e+20, 1e+21], "seebeck_coefficient_microvolt_per_K": {"300 K": [586, 389, 202, 79], "600 K": [712, 514, 321, 166], "900 K": [800, 602, 406, 229]}, "seebeck_coefficient_with_scattering_by_density_of_states_microvolt_per_K": {"300 K": [527, 330, 143, 7], "600 K": [621, 423, 229, 61], "900 K": [692, 493, 297, 118]}, "seebeck_coefficient_by_axis_microvolt_per_K": {"best conducting": {"300 K": [581, 384, 196, 66], "600 K": [694, 496, 302, 144], "900 K": [774, 576, 380, 205]}, "second": {"300 K": [586, 388, 201, 106], "600 K": [721, 523, 331, 189], "900 K": [824, 626, 429, 245]}, "third": {"300 K": [604, 407, 221, 79], "600 K": [744, 546, 353, 183], "900 K": [821, 623, 428, 250]}}, "conductivity_over_relaxation_time_1e18_per_ohm_m_s": {"300 K": [0.014, 0.14, 1.3, 9.5], "600 K": [0.01, 0.1, 1.0, 8.2], "900 K": [0.008, 0.08, 0.78, 7.1]}, "conductivity_over_relaxation_time_by_axis_1e18_per_ohm_m_s": {"best conducting": {"300 K": [0.024, 0.23, 2.2, 14], "600 K": [0.016, 0.16, 1.5, 12], "900 K": [0.011, 0.11, 1.1, 9.3]}, "second": {"300 K": [0.01, 0.1, 0.96, 7.3], "600 K": [0.0076, 0.076, 0.74, 6.8], "900 K": [0.0064, 0.064, 0.63, 6.1]}, "third": {"300 K": [0.0078, 0.078, 0.77, 6.7], "600 K": [0.0072, 0.072, 0.71, 6.2], "900 K": [0.0064, 0.064, 0.63, 5.8]}}, "fermi_level_below_the_valence_band_top_eV": {"300 K": [-0.11, -0.05, 0.02, 0.14], "600 K": [-0.29, -0.17, -0.05, 0.1], "900 K": [-0.51, -0.33, -0.15, 0.04]}, "conductivity_mass_in_electron_masses": {"300 K": [2.0, 2.1, 2.1, 3.0], "600 K": [2.7, 2.7, 2.8, 3.4], "900 K": [3.5, 3.5, 3.6, 4.0]}, "seebeck_mass_in_electron_masses": {"300 K": [2.1, 2.1, 2.1, 2.8], "600 K": [2.7, 2.7, 2.8, 3.5], "900 K": [3.6, 3.6, 3.6, 4.1]}, "highest_power_factor_over_relaxation_time_1e10_W_per_m_K2_s": {"300 K": 6.0, "600 K": 23, "900 K": 37}, "doping_at_that_power_factor_per_cm3": {"300 K": 1e+21, "600 K": 1e+21, "900 K": 1e+21}, "seebeck_coefficient_at_that_power_factor_microvolt_per_K": {"300 K": 79, "600 K": 166, "900 K": 229}, "with_a_coefficient_of_at_least_100_microvolt_per_K": {"highest_power_factor_over_relaxation_time_1e10_W_per_m_K2_s": {"300 K": 5.9}, "doping_at_that_power_factor_per_cm3": {"300 K": 3e+20}, "seebeck_coefficient_at_that_power_factor_microvolt_per_K": {"300 K": 136}}, "gap_of_these_bands_eV": 4.97}, "structure": {"cell": {"a": 5.051, "b": 5.358, "c": 5.246, "beta": 95.29}, "sites": [["Lu", "2e", 0, 0.2409, 0.25], ["Nb", "2f", 0.5, 0.7088, 0.25], ["O", "4g", 0.2503, 0.0744, 0.5891], ["O", "4g", 0.2605, 0.4403, 0.9799]], "relaxed_in": "r²SCAN", "starting_structure": "a calculated one from the Materials Project"}, "ground_state": {"method": "r²SCAN", "program": "dft", "energy_above_hull_meV_per_atom": 0, "magnetic_order": "none"}, "notes_on_the_results": {"notes": ["HSE06's levels were calculated at every k-point. A rough fit to them, from r²SCAN's bands, served only to choose the first of those k-points.", "The bands have a gap of 4.97 eV, against a gap of 3.81 eV in r²SCAN with spin–orbit coupling.", "Within 0.3 eV of their top, the valence bands have maxima at Γ (one valley) and at Γ (one valley, 0.18 eV lower).", "The sums count the calculated bands' states within 1.2 eV of the band edges, with BoltzTraP2's limit on the Fermi function's argument (fd._FD_XMAX) set to 60. For the second set, our script finds the mean squared velocity at each energy in bins of 0.005 meV, on up to eight randomly shifted k-meshes.", "BoltzTraP2 interpolated the bands from 213 k-points that symmetry leaves distinct, and misses further points near the edges by about 1 meV. As a check, the sums were repeated with those further points in the interpolation, with other random shifts. That changes the given tables of Seebeck coefficients and conductivities by 1% or less, with a coefficient's size taken as at least 86 μV/K and at most 500.", "The highest power factor is sought among the dopings of 10¹⁷ to 10²¹ per cm³ that give the coefficient the carriers' own sign, and leave the Fermi level within 0.5 eV of the gap. At 300, 600 and 900 K it is still rising at one of those limits. At 300 K its coefficient is under 100 μV/K in size, so the carriers' own conduction of heat would leave a poor thermoelectric."]}, "run_times": {"this_property": ["r²SCAN+SOC single point with band energies, 6 runs (12 atoms, 72 k-points): from 9 s (bands at 12 k-points) to 23 s (bands at 87 k-points) on 16 vCPUs (AMD EPYC), summing to 94 s.", "Gaussian-process model of a hybrid's correction to the bands, 4 runs: 2 to 4 s each on 4 vCPUs (Intel Xeon), summing to 10 s.", "HSE06+SOC single point with band energies, 3 runs (12 atoms, 36 k-points, light settings): from 41 s (bands at 12 k-points) to 60 s (bands at 18 k-points) on 16 vCPUs (AMD EPYC), summing to 2.6 min.", "HSE06+SOC single point with band energies, 4 runs (12 atoms, 36 k-points, light settings): from 82 s (bands at 7 k-points) to 16 min (bands at 95 k-points) on 16 vCPUs (Intel Xeon), summing to 35 min.", "BoltzTraP2, band interpolation and Boltzmann transport, 2 runs (12 atoms, 11 bands): 28 s (253 irreducible k-points) and 34 s (213 irreducible k-points) on 4 vCPUs (Intel Xeon).", "BoltzTraP2, band interpolation and search for valleys (12 atoms, 11 bands, 213 irreducible k-points): 5 s on 4 vCPUs (Intel Xeon).", "Together these used 11 vCPU-hours."]}}